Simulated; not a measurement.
{"formula": "LaRh2As2", "space_group": "P4/nmm", "property": "electric field gradients and quadrupole couplings", "method": {"name": "r²SCAN", "program": "dft", "known_error": "In our tests on 74 crystals, none a known magnet or with a U, 83 quadrupole couplings lay typically 10% from the measured ones, but small ones can be far off, and in four salts with nearly degenerate d orbitals Fe's Mössbauer splittings were mostly 1.6 to 3 times too large."}, "notes": ["The gradients are for atoms at rest. Vzz is the tensor's principal value of largest size. A coupling is the size of eQVzz/h, for the isotope's tabulated quadrupole moment Q (Stone, IAEA, INDC(NDS)-0833, 2021). A site's number counts its element's sites in the structure's order.", "The gradients are those of the magnetic state, whose order, uneven filling of the orbitals or slight distortion can give a site a gradient or an asymmetry that the structure's symmetry forbids. Where it makes a site's atoms differ, the largest is given. An NQR line leaves out the hyperfine field of that order, which would split it."], "caution": "Some of these results are doubtful; see the notes after them.", "values": {"sites": {"La": {"Vzz_1e21_V_per_m2": -0.16, "asymmetry": 0.0, "isotope": "139La", "quadrupole_coupling_size_MHz": 0.81, "highest_NQR_line_MHz": 0.173}, "Rh1": {"Vzz_1e21_V_per_m2": -4.24, "asymmetry": 0.0}, "Rh2": {"Vzz_1e21_V_per_m2": -2.62, "asymmetry": 0.0}, "As1": {"Vzz_1e21_V_per_m2": -8.8, "asymmetry": 0.0, "Vzz_axis": "along c", "isotope": "75As", "quadrupole_coupling_size_MHz": 66.2, "highest_NQR_line_MHz": 33.1}, "As2": {"Vzz_1e21_V_per_m2": -1.24, "asymmetry": 0.0, "Vzz_axis": "along c (towards a neighbouring Rh)", "isotope": "75As", "quadrupole_coupling_size_MHz": 9.36, "highest_NQR_line_MHz": 4.68}}}, "structure": {"origin_choice": 2, "cell": {"a": 4.348, "c": 9.859}, "sites": [["La", "2c", 0.25, 0.25, 0.2553], ["Rh", "2a", 0.75, 0.25, 0], ["Rh", "2c", 0.25, 0.25, 0.6156], ["As", "2b", 0.75, 0.25, 0.5], ["As", "2c", 0.25, 0.25, 0.8662]], "relaxed_in": "r²SCAN", "starting_structure": "a calculated one from the Materials Project"}, "ground_state": {"method": "r²SCAN", "program": "dft", "energy_above_hull_meV_per_atom": 0, "magnetic_order": "antiferromagnetic", "kind_of_order_is_decided_in_this_method": false}, "notes_on_the_results": {"notes": ["By Löwdin's projections, As1's p orbital along the axis of Vzz holds 1.27 electrons, and the two across it 1.11 each on average; As2's p orbital along the axis of Vzz holds 1.19 electrons, and the two across it 1.20 each on average. These counts move charge from anions to cations, so they compare only between sites with like neighbours, and to about 0.03 electron. In our tests an imbalance of under 0.2 electron followed the gradient poorly.", "At La, Rh1 and Rh2, a coarser mesh of k-points may change the gradient by up to a quarter, or by 0.04 × 10²¹ V/m² where it is small.", "The remaining notes are on the crystal's structure and ground state.", "The magnetic order is undecided, since the lowest states are too close to rank with confidence. DFT often gives a metal weak moments that the real one lacks, so this one's may not be real.", "The ground state leaves out spin–orbit coupling, which is strong on Rh, and can change or remove the moments, and with them the order and any gap."]}, "run_times": {"this_property": ["r²SCAN single point with electric field gradients, 2 runs (20 atoms, spin-polarised): 27 s (256 k-points) and 39 s (512 k-points) on 16 vCPUs (AMD EPYC).", "r²SCAN single point (20 atoms, 256 k-points, spin-polarised): 42 s on 16 vCPUs (AMD EPYC).", "Together these used 29 vCPU-minutes."]}}